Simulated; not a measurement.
{"formula": "Sr5Mn2N6", "space_group": "C2/c", "property": "electric field gradients and quadrupole couplings", "method": {"name": "r²SCAN", "program": "dft", "known_error": "In our tests on 74 crystals, none a known magnet or with a U, 83 quadrupole couplings lay typically 10% from the measured ones, but small ones can be far off, and in four salts with nearly degenerate d orbitals Fe's Mössbauer splittings were mostly 1.6 to 3 times too large."}, "notes": ["The gradients are for atoms at rest. Vzz is the tensor's principal value of largest size. A coupling is the size of eQVzz/h, for the isotope's tabulated quadrupole moment Q (Stone, IAEA, INDC(NDS)-0833, 2021). A site's number counts its element's sites in the structure's order.", "The gradients are those of the magnetic state, whose order, uneven filling of the orbitals or slight distortion can give a site a gradient or an asymmetry that the structure's symmetry forbids. Where it makes a site's atoms differ, the largest is given. An NQR line leaves out the hyperfine field of that order, which would split it.", "The remaining notes are on the crystal's structure and ground state.", "r²SCAN can choose the wrong magnetic order, or give one to a crystal that really has none."], "caution": "Some of these results are doubtful; see the notes after them.", "structure": {"cell": {"a": 10.217, "b": 6.693, "c": 13.211, "beta": 101.85}, "sites": [["Sr", "4e", 0, 0.1236, 0.25], ["Sr", "8f", 0.0636, 0.2358, 0.9972], ["Sr", "8f", 0.1587, 0.4052, 0.7163], ["Mn", "8f", 0.2281, 0.3878, 0.4332], ["N", "8f", 0.062, 0.4546, 0.374], ["N", "8f", 0.1494, 0.0434, 0.6424], ["N", "8f", 0.2182, 0.0619, 0.4335]], "relaxed_in": "r²SCAN", "starting_structure": "a calculated one from the Materials Project"}, "values": {"sites": {"Sr1": {"Vzz_1e21_V_per_m2": -7.03, "asymmetry": 0.85, "isotope": "87Sr", "quadrupole_coupling_size_MHz": 51.8, "highest_NQR_line_MHz": 8.11}, "Sr2": {"Vzz_1e21_V_per_m2": 6.58, "asymmetry": 0.85, "isotope": "87Sr", "quadrupole_coupling_size_MHz": 48.5, "highest_NQR_line_MHz": 7.59}, "Sr3": {"Vzz_1e21_V_per_m2": 10.6, "asymmetry": 0.75, "isotope": "87Sr", "quadrupole_coupling_size_MHz": 78.1, "highest_NQR_line_MHz": 12.4}, "Mn": {"Vzz_1e21_V_per_m2": -4.93, "asymmetry": 0.45, "Vzz_axis": "at 69° to its shortest bond (to N)", "isotope": "55Mn", "quadrupole_coupling_size_MHz": 39.4, "highest_NQR_line_MHz": 11.4}, "N1": {"Vzz_1e21_V_per_m2": -1.45, "asymmetry": 0.52, "isotope": "14N", "quadrupole_coupling_size_MHz": 0.717, "highest_NQR_line_MHz": 0.631}, "N2": {"Vzz_1e21_V_per_m2": -1.19, "asymmetry": 0.65, "isotope": "14N", "quadrupole_coupling_size_MHz": 0.588, "highest_NQR_line_MHz": 0.537}, "N3": {"Vzz_1e21_V_per_m2": 1.64, "asymmetry": 0.88, "isotope": "14N", "quadrupole_coupling_size_MHz": 0.812, "highest_NQR_line_MHz": 0.788}}}, "ground_state": {"method": "r²SCAN", "program": "dft", "energy_above_hull_meV_per_atom": 50, "magnetic_order": "antiferromagnetic"}, "notes_on_the_results": {"notes": ["By Löwdin's projections, Mn's d orbitals hold 5.46 electrons, and dxy + dx²−y² − (dxz + dyz)/2 − dz² is −0.48, with z along the axis of Vzz. These counts move charge from anions to cations, so they compare only between sites with like neighbours, and to about 0.03 electron. A positive imbalance makes Vzz more positive, but uneven p orbitals, which aren't counted, often outweigh it.", "Where the asymmetry is near 1, Vzz's sign and axis say little.", "The remaining notes are on the crystal's structure and ground state.", "Against the structure on which the magnetic orders were first compared, the lowest one's relaxation strains the crystal by up to 2.5% and shifts atoms by up to 0.14 Å.", "Without a U, the gap in r²SCAN of a compound with moments on an open d shell can be several times too narrow."]}, "run_times": {"this_property": ["r²SCAN single point with electric field gradients (26 atoms, 96 k-points, spin-polarised): 90 s on 16 vCPUs (AMD EPYC).", "r²SCAN single point (26 atoms, 96 k-points, spin-polarised): 2.0 min on 16 vCPUs (AMD EPYC).", "Together these used 57 vCPU-minutes."]}}